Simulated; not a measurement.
{"formula": "Cs3Rb2Cl3F2", "space_group": "I4/mmm", "property": "electric field gradients and quadrupole couplings", "method": {"name": "r²SCAN+rVV10", "program": "dft", "known_error": "In our tests on 74 crystals, 83 quadrupole couplings of various elements lay typically 10% from the measured ones, and within 25% four times in five, though small ones can be far off."}, "notes": ["The gradients are for atoms at rest. Vzz is the tensor's principal value of largest size. A coupling is the size of eQVzz/h, for the isotope's tabulated quadrupole moment Q (Stone, IAEA, INDC(NDS)-0833, 2021). A site's number counts its element's sites in the structure's order.", "The remaining notes are on the crystal's structure and ground state.", "The gap of a halide in r²SCAN+rVV10 is typically 25 to 35% too narrow, by our tests."], "structure": {"cell": {"a": 5.037, "c": 27.771}, "sites": [["Cs", "2a", 0, 0, 0], ["Cs", "4e", 0, 0, 0.3787], ["Rb", "4d", 0, 0.5, 0.25], ["Cl", "2b", 0, 0, 0.5], ["Cl", "4e", 0, 0, 0.1332], ["F", "4e", 0, 0, 0.2802]], "relaxed_in": "r²SCAN+rVV10", "starting_structure": "a calculated one from the Alexandria database"}, "values": {"sites": {"Cs1": {"Vzz_1e21_V_per_m2": 1.39, "asymmetry": 0.0, "isotope": "133Cs", "quadrupole_coupling_size_MHz": 0.115, "highest_NQR_line_MHz": 0.025}, "Cs2": {"Vzz_1e21_V_per_m2": -9.57, "asymmetry": 0.0, "isotope": "133Cs", "quadrupole_coupling_size_MHz": 0.794, "highest_NQR_line_MHz": 0.17}, "Rb": {"Vzz_1e21_V_per_m2": 7.72, "asymmetry": 0.0, "isotope": "87Rb", "quadrupole_coupling_size_MHz": 24.9, "highest_NQR_line_MHz": 12.5}, "Cl1": {"Vzz_1e21_V_per_m2": -1.91, "asymmetry": 0.0, "Vzz_axis": "along c (towards a neighbouring Cs)", "isotope": "35Cl", "quadrupole_coupling_size_MHz": 3.78, "highest_NQR_line_MHz": 1.89}, "Cl2": {"Vzz_1e21_V_per_m2": 0.8, "asymmetry": 0.0, "Vzz_axis": "along c (towards a neighbouring Cs)", "isotope": "35Cl", "quadrupole_coupling_size_MHz": 1.57, "highest_NQR_line_MHz": 0.786}, "F": {"Vzz_1e21_V_per_m2": -0.2, "asymmetry": 0.0}}}, "ground_state": {"method": "r²SCAN+rVV10", "program": "dft", "energy_above_hull_meV_per_atom": 76, "magnetic_order": "none"}, "notes_on_the_results": {"notes": ["By Löwdin's projections, Cl1's p orbital along the axis of Vzz holds 1.84 electrons, and the two across it 1.84 each on average; Cl2's p orbital along the axis of Vzz holds 1.87 electrons, and the two across it 1.85 each on average. These counts move charge from anions to cations, so they compare only between sites with like neighbours, and to about 0.03 electron. In our tests an imbalance of under 0.2 electron followed the gradient poorly."]}, "run_times": {"this_property": ["r²SCAN+rVV10 single point with electric field gradients (10 atoms, 128 k-points): 25 s on 4 vCPUs (Intel Xeon).", "r²SCAN+rVV10 single point (10 atoms, 128 k-points): 28 s on 4 vCPUs (Intel Xeon).", "Together these used 3.5 vCPU-minutes."]}}